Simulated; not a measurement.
{"material": "amorphous Zr₀.₇La₀.₃O₁.₈₅ on InAlAs₂", "family": "amorphous insulators on silicon, germanium and other cubic channels", "design": {"channel": "InAlAs2", "host": "Zr", "guest": "La", "share": 0.3, "nitrogen": 0}, "what": "one periodic stack of amorphous Zr₀.₇La₀.₃O₁.₈₅ and InAlAs₂(001), with two interfaces", "formula": "Al24In24La14Zr33As40O99", "method": "A stack is periodic, with two abrupt interfaces on InAlAs₂(001), and has no native oxide, interlayer, hydrogen or fixed charge. Both of the channel's faces end in Al and In. The insulator has just enough extra anions to take the electrons of the faces' cut bonds. The channel is an unstrained, ordered cell of eight atoms, and not a random alloy. The insulator was melted and quenched between the faces by the learned potential PET-MAD, with every mass set to 25 u, under restraints that keep the channel whole, its back bonds free of anions, the anions apart and the film unpolarised. Then r²SCAN relaxed it for up to about eight steps at one k-point, with the channel's inner planes held, and lined up the two sides by the potentials at their atoms. The insulator's edges are medians over 6 cells of the glass alone, which PET-MAD quenched and r²SCAN relaxed. They are from PBE0 with 1/ε∞ of exact exchange, in one snapshot of PET-MAD's zero-point and 300 K vibrations. The channel's edges are HSE06's at r²SCAN's lattice, with the valence edge raised as spin–orbit coupling raises r²SCAN's. The code is our DFT code, but for the channel's lattice and spin–orbit shift and the glass's ε∞, which are VASP's.", "check_against_measurements": {"summary": "This method failed its check, against internal photoemission from one group on 12 channels and photoemission from seven groups on silicon. Between channels, a change in the insulator's conduction edge over the channel's valence edge was 0.68 eV off (root mean square), where 0.5 was allowed and predicting no change gives 0.70. A change of insulator was 0.69 eV off for electrons, against 0.64, and 0.87 for holes, against 0.92. Without silica, both were about twice as far off as predicting no change. Against internal photoemission, the conduction edges of insulators other than silica lay 0.5 eV too low on silicon, on average, and 0.5 eV too high on germanium. Barriers for holes were 0.7 eV too high on average, and Al₂O₃'s and HfO₂'s on silicon 0.9 to 2.3 eV too high. Nine of the alloy channels weren't compared, SiGe among them. The channel's gap, which the barrier for electrons subtracts, is unchecked, as are the density, the permittivity and the bonds.", "properties": {}}, "caveats": ["The potential feels no long-range field, and it sets where the ions near the interface end up, and so the interface's dipole. Melting eight pairs again in r²SCAN moved their mean barriers by up to 0.7 eV, and the standard errors leave that out.", "A stack has a gap if r²SCAN gives it over 0.3 eV at its one k-point. The others are averaged in, and the mean is unsound if they are the majority.", "By our own rule, a cell is partly crystallised if its cations' strongest Bragg peak is over half a perfect crystal's. Glassy ones have 0.15 to 0.4 of it, and some lie between.", "The hybrid's gaps of these glasses can miss those of real films by about 2 eV either way. Silica's is 9.9 eV against a measured 8.9 (Afanas'ev and Stesmans, 2000)."], "this_stack": {"electron_barrier_ev": 1.393, "hole_barrier_ev": 2.974, "r2scan_gap_at_one_k_point_ev": 2.001}, "mean_of_all_stacks": {"electron_barrier_ev": 1.54, "hole_barrier_ev": 2.827, "percent_with_a_gap": 100.0}, "partly_crystallised": false, "strongest_bragg_peak_of_the_cations": 0.288, "mean_atom_of_the_channel_faces": {"bonds_to_insulator_anions": 2.062, "bonds_to_insulator_cations": 0.062, "bonds_along_the_face": 0.0, "share_with_under_four_bonds": 0.0}, "largest_force_left_ev_angstrom": 0.783, "quench_ps": 14.1, "structure_from_learned_potential": {"lattice_angstrom": [[11.771, 0.0, 0.0], [0.0, 11.771, 0.0], [0.0, 0.0, 31.697]], "sites_fractional": [["Al", 0.0295, 0.0044, 0.4643], ["In", 0.223, 0.2277, 0.4668], ["Al", 0.9867, 0.4851, 0.4569], ["In", 0.266, 0.7713, 0.4566], ["Al", 0.4699, 0.9699, 0.4739], ["In", 0.788, 0.2724, 0.4692], ["Al", 0.5306, 0.5096, 0.4745], ["In", 0.7257, 0.7368, 0.4588], ["As", 0.1107, 0.3622, 0.4146], ["As", 0.3928, 0.13, 0.4253], ["As", 0.1167, 0.8759, 0.412], ["As", 0.3937, 0.6149, 0.4225], ["As", 0.6195, 0.3678, 0.4249], ["As", 0.8924, 0.122, 0.4206], ["As", 0.5986, 0.8781, 0.4197], ["As", 0.8865, 0.6327, 0.4165], ["Al", 0.996, 0.2429, 0.3696], ["In", 0.2601, 0.01, 0.3727], ["Al", 0.9999, 0.751, 0.3694], ["In", 0.25, 0.4974, 0.3728], ["Al", 0.5018, 0.25, 0.3749], ["In", 0.7486, 0.0014, 0.374], ["Al", 0.4964, 0.7463, 0.3718], ["In", 0.7469, 0.4971, 0.3734], ["As", 0.1142, 0.125, 0.3249], ["As", 0.3858, 0.375, 0.3249], ["As", 0.1142, 0.625, 0.3249], ["As", 0.3858, 0.875, 0.3249], ["As", 0.6142, 0.125, 0.3249], ["As", 0.8858, 0.375, 0.3249], ["As", 0.6142, 0.625, 0.3249], ["As", 0.8858, 0.875, 0.3249], ["Al", 0.0, 0.0, 0.2785], ["In", 0.25, 0.25, 0.2785], ["Al", 0.0, 0.5, 0.2785], ["In", 0.25, 0.75, 0.2785], ["Al", 0.5, 0.0, 0.2785], ["In", 0.75, 0.25, 0.2785], ["Al", 0.5, 0.5, 0.2785], ["In", 0.75, 0.75, 0.2785], ["As", 0.1142, 0.375, 0.2321], ["As", 0.3858, 0.125, 0.2321], ["As", 0.1142, 0.875, 0.2321], ["As", 0.3858, 0.625, 0.2321], ["As", 0.6142, 0.375, 0.2321], ["As", 0.8858, 0.125, 0.2321], ["As", 0.6142, 0.875, 0.2321], ["As", 0.8858, 0.625, 0.2321], ["Al", 0.0, 0.25, 0.1857], ["In", 0.25, 0.0, 0.1857], ["Al", 0.0, 0.75, 0.1857], ["In", 0.25, 0.5, 0.1857], ["Al", 0.5, 0.25, 0.1857], ["In", 0.75, 0.0, 0.1857], ["Al", 0.5, 0.75, 0.1857], ["In", 0.75, 0.5, 0.1857], ["As", 0.1142, 0.125, 0.1393], ["As", 0.3858, 0.375, 0.1393], ["As", 0.1142, 0.625, 0.1393], ["As", 0.3858, 0.875, 0.1393], ["As", 0.6142, 0.125, 0.1393], ["As", 0.8858, 0.375, 0.1393], ["As", 0.6142, 0.625, 0.1393], ["As", 0.8858, 0.875, 0.1393], ["Al", 0.0015, 0.0011, 0.0933], ["In", 0.2484, 0.2507, 0.0909], ["Al", 0.9926, 0.5045, 0.093], ["In", 0.2501, 0.749, 0.0933], ["Al", 0.4973, 0.0026, 0.0943], ["In", 0.7478, 0.2625, 0.0899], ["Al", 0.5016, 0.499, 0.0931], ["In", 0.7508, 0.7519, 0.0918], ["As", 0.1084, 0.3831, 0.0463], ["As", 0.383, 0.1174, 0.0449], ["As", 0.113, 0.8737, 0.0468], ["As", 0.3891, 0.6272, 0.0465], ["As", 0.5983, 0.3754, 0.0443], ["As", 0.9047, 0.1347, 0.0462], ["As", 0.6091, 0.8805, 0.0475], ["As", 0.8818, 0.6244, 0.0425], ["Al", 0.9972, 0.2735, 0.994], ["In", 0.2823, 0.9547, 0.0029], ["Al", 0.0231, 0.7336, 0.9999], ["In", 0.2341, 0.5218, 0.003], ["Al", 0.4879, 0.209, 0.9865], ["In", 0.7257, 0.0449, 0.015], ["Al", 0.4943, 0.7587, 0.9986], ["In", 0.7024, 0.5346, 0.0026], ["Zr", 0.1141, 0.403, 0.9082], ["O", 0.0831, 0.732, 0.8749], ["O", 0.4923, 0.5272, 0.904], ["O", 0.1263, 0.091, 0.4908], ["O", 0.8865, 0.1775, 0.6244], ["Zr", 0.9203, 0.809, 0.5485], ["O", 0.7781, 0.0995, 0.7185], ["O", 0.9586, 0.0458, 0.9047], ["La", 0.4029, 0.2581, 0.6816], ["O", 0.6819, 0.2821, 0.9058], ["La", 0.8956, 0.0809, 0.8323], ["O", 0.8833, 0.8686, 0.8628], ["Zr", 0.8671, 0.9098, 0.9244], ["O", 0.7845, 0.7623, 0.6068], ["O", 0.462, 0.4765, 0.522], ["O", 0.5201, 0.4396, 0.7143], ["O", 0.8506, 0.4312, 0.7651], ["O", 0.1566, 0.1395, 0.7153], ["O", 0.2248, 0.7316, 0.5185], ["O", 0.4388, 0.0828, 0.637], ["Zr", 0.1068, 0.3116, 0.7245], ["Zr", 0.4038, 0.3894, 0.9101], ["La", 0.7192, 0.5991, 0.5551], ["Zr", 0.825, 0.3785, 0.9171], ["O", 0.9614, 0.2374, 0.6995], ["O", 0.5672, 0.6467, 0.6609], ["O", 0.4625, 0.1208, 0.9395], ["O", 0.8386, 0.9594, 0.5723], ["O", 0.075, 0.0896, 0.5883], ["O", 0.9979, 0.2866, 0.8741], ["O", 0.5895, 0.6672, 0.9732], ["O", 0.7467, 0.0088, 0.9488], ["O", 0.7524, 0.7981, 0.5214], ["O", 0.2538, 0.49, 0.934], ["O", 0.866, 0.4451, 0.5969], ["Zr", 0.3393, 0.9424, 0.649], ["O", 0.0999, 0.2703, 0.953], ["O", 0.8119, 0.3941, 0.8467], ["Zr", 0.6181, 0.6435, 0.9079], ["O", 0.5662, 0.7344, 0.5666], ["Zr", 0.9077, 0.1245, 0.5645], ["O", 0.5208, 0.8912, 0.7961], ["O", 0.1777, 0.9788, 0.6485], ["O", 0.5284, 0.1166, 0.7189], ["O", 0.71, 0.1092, 0.8576], ["O", 0.3014, 0.632, 0.8462], ["La", 0.9562, 0.5875, 0.727], ["O", 0.3942, 0.8365, 0.9691], ["O", 0.3706, 0.5705, 0.601], ["O", 0.0136, 0.2854, 0.5567], ["O", 0.0805, 0.4444, 0.7666], ["Zr", 0.6486, 0.2914, 0.8397], ["O", 0.6462, 0.5948, 0.4857], ["O", 0.1264, 0.4871, 0.5806], ["O", 0.3419, 0.1164, 0.7796], ["O", 0.9521, 0.7944, 0.9571], ["O", 0.5349, 0.986, 0.5236], ["Zr", 0.3151, 0.2487, 0.8244], ["O", 0.9533, 0.9871, 0.6777], ["O", 0.0814, 0.5208, 0.4965], ["O", 0.1058, 0.2747, 0.6381], ["O", 0.3113, 0.0987, 0.8638], ["Zr", 0.4734, 0.1003, 0.5686], ["O", 0.432, 0.3349, 0.9656], ["O", 0.5916, 0.8627, 0.6319], ["O", 0.3757, 0.6508, 0.766], ["Zr", 0.0532, 0.1126, 0.6545], ["O", 0.3522, 0.4196, 0.7958], ["Zr", 0.4688, 0.3981, 0.583], ["La", 0.6447, 0.0607, 0.6615], ["La", 0.2014, 0.9277, 0.5438], ["O", 0.9147, 0.6334, 0.5448], ["O", 0.2863, 0.8659, 0.7856], ["La", 0.6772, 0.8649, 0.8425], ["O", 0.7413, 0.5208, 0.9355], ["O", 0.3309, 0.849, 0.8732], ["O", 0.1209, 0.8758, 0.732], ["Zr", 0.8095, 0.2608, 0.7377], ["Zr", 0.8407, 0.9381, 0.724], ["O", 0.6889, 0.8892, 0.7038], ["Zr", 0.1898, 0.0169, 0.7604], ["Zr", 0.2181, 0.5342, 0.8035], ["O", 0.803, 0.1876, 0.5247], ["O", 0.6339, 0.6202, 0.7681], ["O", 0.3188, 0.3341, 0.6104], ["O", 0.1597, 0.2656, 0.8021], ["Zr", 0.4572, 0.0088, 0.7567], ["O", 0.0588, 0.8183, 0.5848], ["O", 0.8708, 0.3108, 0.9701], ["O", 0.4773, 0.2858, 0.8591], ["O", 0.7354, 0.785, 0.9128], ["Zr", 0.6337, 0.1093, 0.9187], ["La", 0.207, 0.498, 0.6451], ["O", 0.7654, 0.3466, 0.6808], ["O", 0.6324, 0.0532, 0.5907], ["Zr", 0.9814, 0.4602, 0.5473], ["La", 0.0345, 0.808, 0.8101], ["Zr", 0.1826, 0.2428, 0.5745], ["O", 0.0222, 0.4442, 0.6819], ["O", 0.1425, 0.6663, 0.6889], ["La", 0.0427, 0.819, 0.655], ["O", 0.3377, 0.9156, 0.4844], ["O", 0.5084, 0.2543, 0.5543], ["La", 0.2585, 0.5454, 0.5265], ["La", 0.1333, 0.124, 0.9015], ["O", 0.6311, 0.1693, 0.984], ["O", 0.9933, 0.9105, 0.5052], ["O", 0.8998, 0.6424, 0.8006], ["O", 0.8531, 0.9268, 0.7856], ["Zr", 0.4966, 0.517, 0.768], ["O", 0.5551, 0.9713, 0.8899], ["O", 0.6085, 0.4934, 0.6012], ["O", 0.0857, 0.0095, 0.809], ["O", 0.1376, 0.6597, 0.9786], ["O", 0.9712, 0.4864, 0.9217], ["Zr", 0.3964, 0.7693, 0.8226], ["O", 0.2407, 0.9993, 0.9409], ["O", 0.2551, 0.3139, 0.8817], ["O", 0.1032, 0.4808, 0.8482], ["O", 0.364, 0.8625, 0.5944], ["O", 0.9389, 0.2279, 0.783], ["O", 0.7328, 0.6177, 0.8593], ["O", 0.2986, 0.1054, 0.565], ["O", 0.8802, 0.7735, 0.6995], ["Zr", 0.9834, 0.3674, 0.8153], ["Zr", 0.7151, 0.7446, 0.6649], ["O", 0.5998, 0.4408, 0.8117], ["Zr", 0.387, 0.9923, 0.9035], ["O", 0.695, 0.2351, 0.784], ["La", 0.909, 0.6569, 0.8928], ["Zr", 0.4597, 0.7169, 0.6147], ["Zr", 0.7524, 0.5425, 0.8033], ["O", 0.3467, 0.7715, 0.6711], ["O", 0.2404, 0.3206, 0.5228], ["Zr", 0.2548, 0.7569, 0.7286], ["Zr", 0.9151, 0.3444, 0.6439], ["La", 0.2419, 0.7065, 0.9137], ["O", 0.5348, 0.7334, 0.8606], ["O", 0.77, 0.579, 0.6793], ["O", 0.1469, 0.6654, 0.7727], ["O", 0.8855, 0.4168, 0.4899], ["O", 0.3422, 0.9546, 0.7161], ["O", 0.5371, 0.3288, 0.6416], ["Zr", 0.6642, 0.8892, 0.5705], ["O", 0.2513, 0.3757, 0.7032], ["Zr", 0.6352, 0.4741, 0.6645]]}, "structure_after_r2scan": {"lattice_angstrom": [[11.771, 0.0, 0.0], [0.0, 11.771, 0.0], [0.0, 0.0, 31.697]], "sites_fractional": [["Al", 0.0241, 0.006, 0.4642], ["In", 0.2156, 0.2265, 0.4666], ["Al", 0.9831, 0.4821, 0.457], ["In", 0.258, 0.7632, 0.4556], ["Al", 0.4569, 0.97, 0.4706], ["In", 0.7875, 0.2657, 0.4698], ["Al", 0.5246, 0.5029, 0.4741], ["In", 0.7167, 0.7324, 0.4612], ["As", 0.1074, 0.3623, 0.4141], ["As", 0.3857, 0.1321, 0.4242], ["As", 0.1107, 0.874, 0.4124], ["As", 0.3922, 0.6126, 0.4219], ["As", 0.6184, 0.3623, 0.4251], ["As", 0.8898, 0.1208, 0.4191], ["As", 0.5949, 0.8753, 0.4195], ["As", 0.8816, 0.6333, 0.4182], ["Al", 0.9944, 0.2421, 0.3692], ["In", 0.2557, 0.0065, 0.3731], ["Al", 0.9962, 0.7485, 0.3697], ["In", 0.2485, 0.4961, 0.3729], ["Al", 0.5005, 0.2491, 0.3745], ["In", 0.7459, 0.998, 0.3741], ["Al", 0.4952, 0.7443, 0.3717], ["In", 0.7452, 0.4954, 0.3745], ["As", 0.1142, 0.125, 0.3249], ["As", 0.3858, 0.375, 0.3249], ["As", 0.1142, 0.625, 0.3249], ["As", 0.3858, 0.875, 0.3249], ["As", 0.6142, 0.125, 0.3249], ["As", 0.8858, 0.375, 0.3249], ["As", 0.6142, 0.625, 0.3249], ["As", 0.8858, 0.875, 0.3249], ["Al", 0.0, 0.0, 0.2785], ["In", 0.25, 0.25, 0.2785], ["Al", 0.0, 0.5, 0.2785], ["In", 0.25, 0.75, 0.2785], ["Al", 0.5, 0.0, 0.2785], ["In", 0.75, 0.25, 0.2785], ["Al", 0.5, 0.5, 0.2785], ["In", 0.75, 0.75, 0.2785], ["As", 0.1142, 0.375, 0.2321], ["As", 0.3858, 0.125, 0.2321], ["As", 0.1142, 0.875, 0.2321], ["As", 0.3858, 0.625, 0.2321], ["As", 0.6142, 0.375, 0.2321], ["As", 0.8858, 0.125, 0.2321], ["As", 0.6142, 0.875, 0.2321], ["As", 0.8858, 0.625, 0.2321], ["Al", 0.0, 0.25, 0.1857], ["In", 0.25, 0.0, 0.1857], ["Al", 0.0, 0.75, 0.1857], ["In", 0.25, 0.5, 0.1857], ["Al", 0.5, 0.25, 0.1857], ["In", 0.75, 0.0, 0.1857], ["Al", 0.5, 0.75, 0.1857], ["In", 0.75, 0.5, 0.1857], ["As", 0.1142, 0.125, 0.1393], ["As", 0.3858, 0.375, 0.1393], ["As", 0.1142, 0.625, 0.1393], ["As", 0.3858, 0.875, 0.1393], ["As", 0.6142, 0.125, 0.1393], ["As", 0.8858, 0.375, 0.1393], ["As", 0.6142, 0.625, 0.1393], ["As", 0.8858, 0.875, 0.1393], ["Al", 0.0033, 0.999, 0.0927], ["In", 0.2486, 0.2503, 0.0909], ["Al", 0.9951, 0.502, 0.0918], ["In", 0.2508, 0.7469, 0.0929], ["Al", 0.4981, 0.0013, 0.094], ["In", 0.7478, 0.2612, 0.09], ["Al", 0.5013, 0.498, 0.0923], ["In", 0.7531, 0.7497, 0.0924], ["As", 0.108, 0.3768, 0.0438], ["As", 0.3828, 0.1164, 0.045], ["As", 0.1124, 0.8685, 0.0454], ["As", 0.3872, 0.6249, 0.0445], ["As", 0.5975, 0.3715, 0.0435], ["As", 0.9057, 0.134, 0.0459], ["As", 0.6103, 0.8766, 0.0479], ["As", 0.8843, 0.6253, 0.042], ["Al", 0.9959, 0.2654, 0.9911], ["In", 0.2803, 0.9546, 0.0027], ["Al", 0.0262, 0.7292, 0.9967], ["In", 0.2354, 0.5126, 0.9997], ["Al", 0.4899, 0.1997, 0.9856], ["In", 0.7333, 0.0342, 0.0143], ["Al", 0.4945, 0.7605, 0.9982], ["In", 0.6998, 0.5387, 0.0059], ["Zr", 0.1171, 0.3808, 0.9022], ["O", 0.0887, 0.7248, 0.8718], ["O", 0.4939, 0.5169, 0.9037], ["O", 0.1139, 0.0973, 0.4914], ["O", 0.8663, 0.164, 0.6222], ["Zr", 0.9139, 0.8062, 0.5467], ["O", 0.7843, 0.0967, 0.7126], ["O", 0.962, 0.0344, 0.8975], ["La", 0.3948, 0.2387, 0.6799], ["O", 0.6797, 0.2656, 0.905], ["La", 0.9078, 0.0883, 0.8251], ["O", 0.8869, 0.8487, 0.8574], ["Zr", 0.873, 0.9006, 0.919], ["O", 0.76, 0.7511, 0.6121], ["O", 0.4555, 0.4647, 0.521], ["O", 0.5191, 0.4211, 0.7107], ["O", 0.8402, 0.4196, 0.7611], ["O", 0.1816, 0.1138, 0.7101], ["O", 0.2172, 0.7262, 0.5173], ["O", 0.4227, 0.0743, 0.6335], ["Zr", 0.1217, 0.2728, 0.7357], ["Zr", 0.407, 0.3775, 0.9074], ["La", 0.7118, 0.5885, 0.5566], ["Zr", 0.8087, 0.3774, 0.9189], ["O", 0.9804, 0.2234, 0.6975], ["O", 0.5576, 0.6232, 0.6618], ["O", 0.4652, 0.1066, 0.9405], ["O", 0.8325, 0.9453, 0.5752], ["O", 0.0729, 0.0795, 0.5873], ["O", 0.0267, 0.2702, 0.8612], ["O", 0.5885, 0.6674, 0.9733], ["O", 0.7566, 0.9973, 0.9484], ["O", 0.7425, 0.7898, 0.5241], ["O", 0.2538, 0.4713, 0.9309], ["O", 0.8533, 0.4415, 0.5957], ["Zr", 0.3488, 0.9237, 0.6482], ["O", 0.0933, 0.2556, 0.9486], ["O", 0.8078, 0.3637, 0.8471], ["Zr", 0.6184, 0.6384, 0.9081], ["O", 0.5548, 0.7197, 0.567], ["Zr", 0.9058, 0.1051, 0.5647], ["O", 0.529, 0.8713, 0.7926], ["O", 0.1845, 0.9602, 0.6448], ["O", 0.5412, 0.1233, 0.7122], ["O", 0.7155, 0.0855, 0.859], ["O", 0.3129, 0.6178, 0.844], ["La", 0.9462, 0.5695, 0.7216], ["O", 0.4001, 0.8427, 0.9675], ["O", 0.3623, 0.5489, 0.6003], ["O", 0.998, 0.2865, 0.566], ["O", 0.091, 0.4288, 0.767], ["Zr", 0.6645, 0.2585, 0.8378], ["O", 0.6408, 0.5866, 0.4861], ["O", 0.1163, 0.4872, 0.5823], ["O", 0.3917, 0.0835, 0.7801], ["O", 0.9587, 0.7914, 0.9535], ["O", 0.5196, 0.9881, 0.5199], ["Zr", 0.345, 0.2158, 0.8242], ["O", 0.9576, 0.9781, 0.6754], ["O", 0.0756, 0.5194, 0.497], ["O", 0.1097, 0.2601, 0.635], ["O", 0.3226, 0.0766, 0.8634], ["Zr", 0.4663, 0.0919, 0.5666], ["O", 0.434, 0.3229, 0.9631], ["O", 0.5622, 0.8358, 0.6365], ["O", 0.3694, 0.6265, 0.7634], ["Zr", 0.0698, 0.0952, 0.6563], ["O", 0.3569, 0.4007, 0.795], ["Zr", 0.4648, 0.3846, 0.5816], ["La", 0.6664, 0.1252, 0.6534], ["La", 0.1992, 0.9165, 0.5456], ["O", 0.9057, 0.6292, 0.5449], ["O", 0.2856, 0.8451, 0.7866], ["La", 0.6779, 0.8674, 0.8417], ["O", 0.739, 0.518, 0.9408], ["O", 0.3417, 0.832, 0.8728], ["O", 0.1366, 0.8726, 0.7306], ["Zr", 0.8328, 0.2528, 0.734], ["Zr", 0.8338, 0.9329, 0.7199], ["O", 0.6694, 0.887, 0.7091], ["Zr", 0.2248, 0.0104, 0.7633], ["Zr", 0.2271, 0.5253, 0.7997], ["O", 0.8084, 0.1699, 0.5228], ["O", 0.6213, 0.6026, 0.7743], ["O", 0.3179, 0.3169, 0.6087], ["O", 0.2056, 0.2027, 0.7862], ["Zr", 0.5021, 0.9862, 0.7447], ["O", 0.0494, 0.8114, 0.584], ["O", 0.8686, 0.3095, 0.9694], ["O", 0.4888, 0.2656, 0.8574], ["O", 0.7418, 0.772, 0.9091], ["Zr", 0.6363, 0.0956, 0.9205], ["La", 0.1987, 0.4794, 0.6481], ["O", 0.7686, 0.3251, 0.6771], ["O", 0.6171, 0.0285, 0.5932], ["Zr", 0.9748, 0.461, 0.5475], ["La", 0.0484, 0.8118, 0.8073], ["Zr", 0.179, 0.2315, 0.5735], ["O", 0.0053, 0.4474, 0.6721], ["O", 0.1334, 0.6515, 0.6891], ["La", 0.0435, 0.8065, 0.655], ["O", 0.3264, 0.9112, 0.4805], ["O", 0.5108, 0.244, 0.5518], ["La", 0.2526, 0.5411, 0.5298], ["La", 0.1397, 0.1062, 0.8959], ["O", 0.6336, 0.1575, 0.9845], ["O", 0.9849, 0.914, 0.5056], ["O", 0.9111, 0.5706, 0.8126], ["O", 0.868, 0.9301, 0.7802], ["Zr", 0.4917, 0.4904, 0.7656], ["O", 0.5599, 0.9559, 0.8931], ["O", 0.6016, 0.4774, 0.6012], ["O", 0.1032, 0.0021, 0.8089], ["O", 0.1358, 0.6482, 0.9752], ["O", 0.9639, 0.4602, 0.909], ["Zr", 0.4055, 0.7557, 0.8204], ["O", 0.2387, 0.9886, 0.9401], ["O", 0.2633, 0.295, 0.8765], ["O", 0.118, 0.475, 0.8464], ["O", 0.3539, 0.8431, 0.5931], ["O", 0.9698, 0.2414, 0.7783], ["O", 0.7265, 0.5786, 0.8625], ["O", 0.2936, 0.1, 0.559], ["O", 0.8704, 0.7669, 0.6991], ["Zr", 0.9771, 0.3917, 0.8155], ["Zr", 0.6922, 0.734, 0.6705], ["O", 0.6069, 0.395, 0.8017], ["Zr", 0.3923, 0.9694, 0.9072], ["O", 0.7461, 0.1966, 0.7875], ["La", 0.911, 0.6449, 0.887], ["Zr", 0.4501, 0.6958, 0.6165], ["Zr", 0.7389, 0.5136, 0.805], ["O", 0.3382, 0.7492, 0.6702], ["O", 0.2233, 0.3208, 0.5226], ["Zr", 0.2504, 0.7414, 0.7281], ["Zr", 0.9295, 0.3284, 0.6338], ["La", 0.2421, 0.6881, 0.9092], ["O", 0.5433, 0.7258, 0.8603], ["O", 0.7583, 0.5689, 0.6843], ["O", 0.1416, 0.6558, 0.7722], ["O", 0.8841, 0.4096, 0.4897], ["O", 0.3649, 0.9369, 0.7153], ["O", 0.5455, 0.2992, 0.6393], ["Zr", 0.655, 0.8667, 0.5779], ["O", 0.2458, 0.3557, 0.7052], ["Zr", 0.6384, 0.4532, 0.6639]]}, "definitions": "The barrier for holes is the channel's valence edge less the insulator's, and that for electrons is the insulator's conduction edge less the channel's. By our own rule, the glass's valence edge passes over one filled level for every 20 anions, which in oxides usually puts it 0.2 to 0.7 eV under the highest, and with nitrogen can put it further. Its conduction edge passes over up to as many empty levels that are spread over fewer than ten atoms.", "run_times": ["r²SCAN and HSE06 on the channel's crystal in our DFT code (8 atoms): 322 s on 16 vCPUs (Intel Xeon).", "melt, quench and vibrations of the glass with PET-MAD, 6 runs (97 atoms): 1,274 to 2,112 s each on 4 vCPUs (AMD EPYC, Intel Xeon).", "r²SCAN relaxation of the glass in our DFT code, 6 runs (97 atoms): 145 to 419 s each on 16 vCPUs (AMD EPYC).", "levels of the glass in our DFT code, once with HSE06 and twice with dielectric-dependent PBE0, 6 runs (97 atoms): 240 to 477 s each on 16 vCPUs (AMD EPYC, Intel Xeon).", "melt and quench of the insulator on the channel with PET-MAD, 10 runs (234 atoms): 536 to 1,420 s each on 16 vCPUs (AMD EPYC, Intel Xeon).", "r²SCAN relaxation of the stack in our DFT code, 10 runs (234 atoms): 281 to 722 s each on 16 vCPUs (AMD EPYC, Intel Xeon)."]}